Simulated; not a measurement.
{"formula": "K2Sc2USe6", "space_group": "C2/m", "property": "magnetic ordering temperature, exchange couplings and magnons", "method": {"name": "r²SCAN linear response, with a classical Monte Carlo", "program": "The DFT code and UppASD 6.0.2", "known_error": "Our tests had too few crystals with such spins to give its error."}, "notes": ["These values belong to the calculated collinear order, which may well not be the real one, and another order would have others.", "The spins are turned slightly, with all the electrons free to relax, and the energy is mapped on E = −Σ J e·e over pairs of unit vectors, so a positive J favours parallel spins.", "The response is on a k-mesh of 60 points, with 232 empty bands and a smearing of 0.05 eV.", "The Curie–Weiss temperature is much rougher than an ordering temperature, and can have the wrong sign where couplings compete.", "With the same couplings, quantum spins S would have mean-field and Curie–Weiss temperatures (S + 1)/S times as large as these classical ones.", "The remaining notes are on the crystal's structure and ground state.", "A partly filled 5f shell has several states in r²SCAN, and a calculation can end in one that is up to 0.1 eV per atom above the lowest, with another gap and another ranking of the magnetic orders.", "The ground state's moments on uranium are the spins alone, without the orbital moments that spin–orbit coupling brings. The real moments on uranium, and their order, may be quite different, or they may vanish.", "r²SCAN puts the filled 5f levels of uranium too high and the empty ones too low, so the real gap may be much wider than r²SCAN's.", "With spin–orbit coupling a gap in r²SCAN+rVV10 is usually too narrow, so it needn't be nearer the real one than the gap without.", "r²SCAN+rVV10 can choose the wrong magnetic order, or give one to a crystal that really has none."], "caution": "Some of these results are doubtful; see the notes after them.", "structure": {"cell": {"a": 6.931, "b": 11.984, "c": 7.996, "beta": 106.4}, "sites": [["K", "4g", 0, 0.1649, 0], ["Sc", "4h", 0, 0.334, 0.5], ["U", "2c", 0, 0, 0.5], ["Se", "4i", 0.2817, 0, 0.3011], ["Se", "8j", 0.2374, 0.1715, 0.6978]], "relaxed_in": "r²SCAN+rVV10", "starting_structure": "a calculated one from the Alexandria database"}, "values": {"neel_temperature_K": null}, "ground_state": {"method": "r²SCAN+rVV10", "program": "dft", "energy_above_hull_meV_per_atom": 2, "magnetic_order": "antiferromagnetic", "kind_of_order_is_decided_in_this_method": false}, "notes_on_the_results": {"notes": ["Because of the f moments of U, none of the figures below is given as a value.", "In this calculation it is an insulator. Its spins are U 2.00 μB, with what they induce around them. Spin–orbit coupling is left out, and the functional describes the f moments of U badly, so what follows may be far from the truth.", "The chief couplings in meV, each with the first atom's number of such neighbours and how their spins lie: U–U −0.35 (2 at 6.93 Å, opposed), +0.05 (4 at 6.93 Å, half opposed), −0.01 (2 at 8.00 Å, opposed), −0.09 (2 at 11.98 Å, opposed).", "All of one atom's couplings add up to: U +0.76 meV. In such a sum each counts as positive where it favours this order. The model fades them out between 7 and 14 Å, and each sum is of the faded ones, though the chief couplings are given whole. In the model, parallel spins lie 0.62 meV per spin above this order, with the structure held.", "In the model this order is stable against every small turn, so no spiral, canting or other order lies lower.", "In a classical Monte Carlo (UppASD) it orders at 0.89 K, against 2.9 K in mean field. In one direction its order has next to no stiffness, since its layers or chains are hardly coupled or since couplings cancel, and a lone layer or chain of such spins never quite orders. So the Monte Carlo's figure is only an estimate: the temperature at which the order spreads across the finite sample that was simulated, or across one of its layers. Whether and where the real crystal orders would depend on its anisotropy and on quantum fluctuations, which are left out. The Curie–Weiss temperature is −1.9 K for these classical spins.", "Magnons, by UppASD's linear spin-wave theory without anisotropy: their band is 0.87 meV wide, and long waves travel at 0.70 km/s in the fastest direction and 0.08 in the slowest.", "In our tests this response put near neighbours' couplings up to about 4 meV too far in favour of the order that it started from. With couplings as weak as these, that can decide whether the order is stable, and raise its temperature and its magnons' energies and speeds.", "The remaining notes are on the crystal's structure and ground state.", "The magnetic order is undecided, since the orders that were compared may have ended in different structures or states.", "The ground state's band edges weren't searched for again with spin–orbit coupling, so its gap with that may be too wide."]}, "run_times": {"this_property": ["r²SCAN single point (22 atoms, 24 k-points, spin-polarised, light settings): 47 s on 16 vCPUs (Intel Xeon).", "r²SCAN single point with exchange couplings (22 atoms, 60 k-points, spin-polarised): 15 min on 32 vCPUs (Intel Xeon).", "UppASD, classical Heisenberg Monte Carlo temperature scan with the model's ground state and spin waves (2 spins and 38 couplings per cell, supercells of some thousands of spins): 19 s on 16 vCPUs (Intel Xeon).", "Together these used 8.2 vCPU-hours."]}}